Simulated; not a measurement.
{"material": "amorphous Sr₀.₇P₀.₃O₀.₈₈N₀.₃₈ on GaN", "family": "amorphous insulators on GaN and silicon carbide", "design": {"channel": "GaN", "host": "Sr", "guest": "P", "share": 0.3, "nitrogen": 0.3}, "what": "one cell of amorphous Sr₀.₇P₀.₃O₀.₈₈N₀.₃₈", "formula": "Sr33N18O41P14", "method": "Quenched from the melt with the learned potential PET-MAD, which also gave the vibrations, and relaxed with its cell in r²SCAN (our DFT code). The gap with vibrations is from one snapshot, so its difference from the gap at rest is noisy. A gap is at Γ. It passes over one filled level for every 20 anions, and up to as many empty ones that are spread over fewer than ten atoms. The optical permittivity is from r²SCAN in VASP.", "check_against_measurements": {"summary": "Barriers for holes were compared with 18 photoemission values from three groups, mostly of simple oxides on GaN. A change of insulator within one group's values was 0.63 eV off, against 1.03 eV for predicting no change, but among the metal oxides alone it was hardly better than predicting no change. Barriers for electrons failed the same check (1.6 eV off, no better than no change), and oxynitrides, the interface's own dipole and the other properties are unchecked.", "properties": {"barrier for holes": {"bar": "missed, with an error in a change of 0.63 eV, where 0.5 was allowed and predicting no change gives 1.03", "least_change_taken_as_resolved": "0.65 eV"}}, "failed": {"barrier for electrons": "an error in a change of 1.63 eV, against a bar of 0.50 and 1.60 for predicting no change"}}, "known_limit": "Against 12 measured cases on GaN and SiC, ten of this method's conduction edges were within about 0.8 eV, as often high as low. MgO's was about 3 eV too low, and that of an oxide of Al and Ti 1.5 eV too high. So a change in the barrier for electrons between insulators was no better than predicting none.", "caveats": ["By our own rule, a cell is partly crystallised if its cations' strongest Bragg peak is over half a perfect crystal's. Glassy ones have 0.15 to 0.4 of it, and some lie between.", "The hybrid's gaps of these glasses can miss those of real films by about 2 eV either way. Silica's is 9.9 eV against a measured 8.9 (Afanas'ev and Stesmans, 2000), and MgO's barriers on GaN are 2.3 eV for holes and 0.1 for electrons, against a measured 1.2 and 2.8 (Supardan and colleagues, 2019)."], "quench_ps": 13.8, "partly_crystallised": false, "density_g_cm3": 3.536, "optical_permittivity_zz": 2.936, "gap_ev": {"r2scan": 2.133, "hse06": 2.907, "dielectric_dependent_pbe0": 4.321, "dielectric_dependent_pbe0_with_vibrations": 4.034}, "cations": {"P": {"anions_around": 3.643, "median_bond_angstrom": 1.557}, "Sr": {"anions_around": 5.97, "median_bond_angstrom": 2.587}}, "largest_force_left_ev_angstrom": 0.052, "structure_from_learned_potential": {"lattice_angstrom": [[12.596, 0.0, 0.0], [0.0, 12.596, 0.0], [0.0, 0.0, 12.596]], "sites_fractional": [["O", 0.4811, 0.1167, 0.9035], ["Sr", 0.4668, 0.3496, 0.7211], ["Sr", 0.5542, 0.8389, 0.7455], ["O", 0.934, 0.2901, 0.4725], ["P", 0.6244, 0.4809, 0.3759], ["P", 0.2619, 0.4685, 0.5161], ["P", 0.9435, 0.5481, 0.8528], ["Sr", 0.4186, 0.7735, 0.9969], ["Sr", 0.1337, 0.9973, 0.5701], ["Sr", 0.8473, 0.5485, 0.1623], ["O", 0.2846, 0.5889, 0.4814], ["O", 0.5468, 0.6702, 0.8907], ["O", 0.0715, 0.9014, 0.9639], ["Sr", 0.7305, 0.7393, 0.9738], ["O", 0.3447, 0.0191, 0.5678], ["O", 0.236, 0.6825, 0.9435], ["O", 0.5213, 0.6459, 0.6984], ["Sr", 0.7891, 0.6338, 0.4378], ["O", 0.4381, 0.1923, 0.5934], ["O", 0.8806, 0.9638, 0.7565], ["O", 0.7792, 0.1414, 0.1258], ["N", 0.0365, 0.5125, 0.1075], ["O", 0.2752, 0.4051, 0.4064], ["Sr", 0.9009, 0.9116, 0.4578], ["Sr", 0.5677, 0.0552, 0.487], ["N", 0.5538, 0.8622, 0.5535], ["O", 0.3888, 0.8742, 0.8333], ["O", 0.5212, 0.459, 0.3117], ["N", 0.6094, 0.4875, 0.4984], ["N", 0.1504, 0.4476, 0.5709], ["N", 0.8818, 0.7532, 0.1154], ["O", 0.3169, 0.2484, 0.7964], ["Sr", 0.7053, 0.3904, 0.9118], ["Sr", 0.7436, 0.3127, 0.4911], ["Sr", 0.3436, 0.5581, 0.286], ["Sr", 0.9547, 0.4139, 0.6284], ["O", 0.2333, 0.3883, 0.9105], ["N", 0.9219, 0.7134, 0.3266], ["O", 0.8848, 0.5861, 0.5955], ["Sr", 0.0856, 0.6633, 0.4422], ["O", 0.5154, 0.3127, 0.9074], ["Sr", 0.6323, 0.0358, 0.9938], ["Sr", 0.1987, 0.5529, 0.8147], ["O", 0.6712, 0.6435, 0.1395], ["N", 0.0092, 0.4456, 0.8286], ["O", 0.5356, 0.2007, 0.0736], ["O", 0.7987, 0.9348, 0.9375], ["Sr", 0.1194, 0.2674, 0.418], ["P", 0.4706, 0.2174, 0.9718], ["O", 0.5843, 0.4928, 0.8031], ["Sr", 0.0449, 0.3461, 0.0021], ["Sr", 0.4726, 0.668, 0.5189], ["P", 0.7809, 0.9281, 0.816], ["N", 0.8266, 0.5616, 0.8887], ["O", 0.626, 0.2171, 0.3698], ["Sr", 0.6429, 0.3065, 0.1949], ["Sr", 0.0725, 0.7196, 0.0358], ["O", 0.6804, 0.9284, 0.3993], ["P", 0.8325, 0.2063, 0.035], ["N", 0.161, 0.6275, 0.2497], ["N", 0.8087, 0.1273, 0.5272], ["Sr", 0.3891, 0.4589, 0.0165], ["Sr", 0.7991, 0.1648, 0.724], ["O", 0.0103, 0.6527, 0.836], ["N", 0.869, 0.914, 0.2563], ["N", 0.5997, 0.4611, 0.072], ["Sr", 0.644, 0.8198, 0.2277], ["P", 0.2669, 0.269, 0.9078], ["O", 0.7541, 0.8109, 0.7896], ["O", 0.5881, 0.8628, 0.051], ["P", 0.9337, 0.1644, 0.5277], ["O", 0.7542, 0.3533, 0.6869], ["O", 0.2372, 0.1871, 0.5562], ["Sr", 0.7161, 0.5384, 0.6744], ["P", 0.5098, 0.5897, 0.8069], ["Sr", 0.4543, 0.319, 0.4311], ["P", 0.6469, 0.8274, 0.4758], ["P", 0.8937, 0.7924, 0.2345], ["P", 0.3452, 0.1344, 0.5314], ["N", 0.6178, 0.7279, 0.4001], ["O", 0.3986, 0.5439, 0.8261], ["N", 0.3479, 0.2454, 0.0019], ["Sr", 0.7971, 0.0926, 0.3262], ["P", 0.1381, 0.5331, 0.1743], ["O", 0.6836, 0.998, 0.7894], ["N", 0.004, 0.0948, 0.4451], ["Sr", 0.3593, 0.0484, 0.7681], ["N", 0.4615, 0.6198, 0.1338], ["N", 0.9862, 0.1861, 0.6455], ["O", 0.8362, 0.3256, 0.0665], ["O", 0.1605, 0.2081, 0.9107], ["P", 0.5735, 0.5719, 0.117], ["Sr", 0.2018, 0.8376, 0.8332], ["O", 0.946, 0.1641, 0.015], ["O", 0.2325, 0.455, 0.1552], ["O", 0.3622, 0.4339, 0.5822], ["Sr", 0.9311, 0.9627, 0.0726], ["O", 0.1783, 0.0063, 0.7496], ["O", 0.7575, 0.8012, 0.5366], ["Sr", 0.1497, 0.2764, 0.7014], ["Sr", 0.9158, 0.7556, 0.6793], ["Sr", 0.0384, 0.0567, 0.8516], ["O", 0.7663, 0.1955, 0.9321], ["O", 0.3706, 0.1456, 0.4132], ["O", 0.0441, 0.8193, 0.5519], ["N", 0.7318, 0.4667, 0.3172]]}, "structure_after_r2scan": {"lattice_angstrom": [[12.448, -0.282, 0.079], [-0.282, 12.408, -0.256], [0.079, -0.256, 12.885]], "sites_fractional": [["O", 0.4796, 0.1065, 0.8993], ["Sr", 0.4696, 0.3504, 0.7169], ["Sr", 0.5561, 0.8412, 0.7466], ["O", 0.9226, 0.2876, 0.4647], ["P", 0.6179, 0.4758, 0.3775], ["P", 0.2581, 0.465, 0.513], ["P", 0.9528, 0.56, 0.8366], ["Sr", 0.4209, 0.7784, 0.9963], ["Sr", 0.111, 0.0035, 0.5793], ["Sr", 0.8534, 0.5459, 0.1669], ["O", 0.2762, 0.5885, 0.4856], ["O", 0.5537, 0.675, 0.8979], ["O", 0.081, 0.9085, 0.9848], ["Sr", 0.7392, 0.7442, 0.9765], ["O", 0.318, 0.0082, 0.575], ["O", 0.2378, 0.6859, 0.9585], ["O", 0.5333, 0.6413, 0.7078], ["Sr", 0.786, 0.6341, 0.4355], ["O", 0.4365, 0.1795, 0.5976], ["O", 0.887, 0.9679, 0.7554], ["O", 0.7747, 0.1516, 0.1251], ["N", 0.047, 0.5159, 0.1144], ["O", 0.279, 0.4031, 0.4039], ["Sr", 0.8843, 0.9101, 0.4484], ["Sr", 0.5798, 0.0555, 0.4965], ["N", 0.5447, 0.8589, 0.5601], ["O", 0.3839, 0.8653, 0.8327], ["O", 0.5159, 0.4465, 0.3116], ["N", 0.6001, 0.4755, 0.4981], ["N", 0.1443, 0.4317, 0.5603], ["N", 0.8959, 0.7533, 0.1088], ["O", 0.3153, 0.2474, 0.7905], ["Sr", 0.7123, 0.3923, 0.909], ["Sr", 0.7354, 0.315, 0.4912], ["Sr", 0.357, 0.5653, 0.2939], ["Sr", 0.9542, 0.4144, 0.6236], ["O", 0.2397, 0.3919, 0.9098], ["N", 0.9158, 0.7142, 0.3157], ["O", 0.8839, 0.5841, 0.5846], ["Sr", 0.0822, 0.6716, 0.4336], ["O", 0.5226, 0.306, 0.8955], ["Sr", 0.635, 0.0396, 0.9943], ["Sr", 0.2083, 0.5583, 0.823], ["O", 0.6858, 0.6496, 0.1432], ["N", 0.0164, 0.4536, 0.8232], ["O", 0.5347, 0.206, 0.0624], ["O", 0.8133, 0.9442, 0.9368], ["Sr", 0.1137, 0.267, 0.4179], ["P", 0.4719, 0.2143, 0.9613], ["O", 0.5918, 0.4937, 0.811], ["Sr", 0.048, 0.3583, 0.9919], ["Sr", 0.4661, 0.6487, 0.5366], ["P", 0.7879, 0.9319, 0.8192], ["N", 0.8327, 0.574, 0.865], ["O", 0.6253, 0.2137, 0.3639], ["Sr", 0.6389, 0.3072, 0.1941], ["Sr", 0.095, 0.7356, 0.074], ["O", 0.6715, 0.9163, 0.4033], ["P", 0.8364, 0.2156, 0.0396], ["N", 0.1772, 0.6383, 0.2513], ["N", 0.7942, 0.1247, 0.5261], ["Sr", 0.3966, 0.459, 0.0191], ["Sr", 0.801, 0.165, 0.7199], ["O", 0.0252, 0.6633, 0.8118], ["N", 0.8492, 0.9104, 0.2515], ["N", 0.6058, 0.4634, 0.072], ["Sr", 0.6194, 0.8139, 0.2347], ["P", 0.2673, 0.2701, 0.9011], ["O", 0.7561, 0.8122, 0.7937], ["O", 0.5951, 0.8668, 0.0566], ["P", 0.9223, 0.1646, 0.5174], ["O", 0.7478, 0.3507, 0.6864], ["O", 0.2416, 0.1858, 0.5395], ["Sr", 0.7183, 0.5392, 0.6754], ["P", 0.5188, 0.5899, 0.8147], ["Sr", 0.4456, 0.3062, 0.4294], ["P", 0.6333, 0.8182, 0.4797], ["P", 0.8866, 0.7916, 0.2269], ["P", 0.3437, 0.1181, 0.5315], ["N", 0.6006, 0.7134, 0.4051], ["O", 0.4046, 0.5419, 0.8316], ["N", 0.3487, 0.2453, 0.9905], ["Sr", 0.7891, 0.0954, 0.3225], ["P", 0.1512, 0.5383, 0.1775], ["O", 0.6907, 0.0006, 0.7982], ["N", 0.989, 0.0921, 0.434], ["Sr", 0.3517, 0.0382, 0.7652], ["N", 0.474, 0.6281, 0.1414], ["N", 0.9847, 0.1915, 0.6286], ["O", 0.8402, 0.3382, 0.0699], ["O", 0.1562, 0.2108, 0.9053], ["P", 0.584, 0.5761, 0.1211], ["Sr", 0.1891, 0.8304, 0.8447], ["O", 0.9515, 0.1746, 0.0287], ["O", 0.2447, 0.461, 0.158], ["O", 0.3567, 0.4382, 0.5821], ["Sr", 0.932, 0.9698, 0.0841], ["O", 0.1645, 0.9945, 0.7561], ["O", 0.7452, 0.7957, 0.5381], ["Sr", 0.1528, 0.2787, 0.691], ["Sr", 0.9127, 0.7594, 0.6724], ["Sr", 0.0374, 0.0516, 0.871], ["O", 0.7783, 0.1998, 0.9345], ["O", 0.3875, 0.1136, 0.4203], ["O", 0.0287, 0.8235, 0.539], ["N", 0.7272, 0.468, 0.3187]]}, "run_times": ["r²SCAN and HSE06 on the channel's crystal in our DFT code (4 atoms): 11 s on 16 vCPUs (Intel Xeon).", "melt, quench and vibrations of the glass with PET-MAD, 6 runs (106 atoms): 1,829 to 1,896 s each on 4 vCPUs (AMD EPYC).", "r²SCAN relaxation of the glass in our DFT code, 6 runs (106 atoms): 182 to 665 s each on 16 vCPUs (AMD EPYC, Intel Xeon).", "levels of the glass in our DFT code, once with HSE06 and twice with dielectric-dependent PBE0, 6 runs (106 atoms): 211 to 409 s each on 16 vCPUs (AMD EPYC, Intel Xeon).", "melt and quench of the insulator on the channel with PET-MAD, 10 runs (289 atoms): 695 to 4,413 s each on 16 vCPUs (AMD EPYC, Intel Xeon).", "r²SCAN relaxation of the stack in our DFT code, 10 runs (379 atoms): 596 to 2,783 s each on 16 vCPUs (AMD EPYC, Intel Xeon)."]}